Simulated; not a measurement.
{"formula": "Zn3BeS4", "space_group": "I-42m", "property": "barrier to an ion's migration", "of": {"ion": "Zn", "charge": 2, "mechanism": "vacancy", "path": "the easiest"}, "method": {"name": "r²SCAN in a supercell, on paths from nudged elastic bands in the learned potential PET-MAD", "program": "The DFT code, with UPET 0.3.1 and ASE 3.30 for the paths", "known_error": "For doubly charged ions in crystals without moments we have compared only four barriers with measurements, which plain r²SCAN missed by 0.1 to 0.3 eV, three of them too low."}, "notes": ["The barrier is the least energy, above the lowest form of one isolated vacancy, at which the hops that were found join into an endless path. The energy to make the vacancy, its binding to other defects, and zero-point motion are left out.", "The supercell has 64 atoms and repeats every 10.5 Å, with the crystal's lattice held. The vacancy is made by removing Zn²⁺, against a uniform background charge, so no polaron goes with it.", "The potential's own figures and the size corrections come from structures that the learned potential PET-MAD relaxed and DFT didn't. The potential was trained on r²SCAN, and has no notion of charge.", "Each energy has its own size correction, for the strain between the defect and its periodic copies, which the potential finds in a cell of 320 atoms. By a sum over point charges, the charge's interaction with its copies makes the barrier too high by about 0.6 eV divided by the static permittivity, which wasn't calculated.", "An element's sites are numbered in the order in which the structure lists them.", "The search follows a limited number of forms and hops, and can miss a lower path.", "Fixed settings of the search for hops, unless a run says otherwise: BFGS relaxes the defect's forms to 0.015 eV/Å or for 150 steps, whichever comes first. Each hop is first relaxed halfway along, in up to 5 of the roomiest ways past the atoms in between. Only hops that may bear on a barrier, and a few more, get a band, by one of those ways. Another way gets one only if its middle lies below that band's top, so a lower way can be missed. A band starts with 5 to 9 images between its ends, and has springs of 1 eV/Å² and the improved tangent. FIRE moves it to 0.3 eV/Å or for 25 steps, and then, with its top image climbing and looser limits for the others, to 0.04 eV/Å or for 80 steps. A band that passes a resting place is split there. A top image that hasn't settled is then moved on its own, by BFGS. A hop is given up if its ends relax to other places, if over 0.12 eV/Å is left on its top image, or if an atom jumps over 2.2 Å between images. In a larger cell BFGS relaxes each form and saddle to 0.01 eV/Å or for 110 steps, with a saddle kept from moving along its unstable mode, or along its band if none is found. It counts as lost there if its fastest atom's distance to one of its 4 nearest neighbours changes by over 0.3 Å. Any band still running 120 minutes into the search is stopped, and so is any relaxation at 180 minutes.", "Fixed settings of the denser bands in PET-MAD: up to 12 hops that still have no saddle, and may decide the easiest path or the barrier that was asked for, get such bands from two starts, and keep the lower. Those have 7 to 35 images between their ends, whatever number the run has set, and springs of 5 eV/Å². FIRE moves them whole for up to 250 steps, and only then do their top images climb, by BFGS. They are given up 220 minutes into the search, and in this potential the search's other two limits on time are 180 minutes longer than usual.", "Fixed settings of DFT's correction of a hop: it takes up to 10 quasi-Newton steps, which start from the potential's force constants and move no atom over 0.2 Å. They end once the next is predicted to change the energy by under 0.02 eV, or 0.06 after the last that is allowed, and that change is added. A saddle whose first forces reach 0.15 eV/Å (rms) is also tested by a step off it, if any step is left.", "The remaining notes are on the crystal's structure and ground state.", "The gap in r²SCAN is typically 20 to 30% too narrow, by our tests."], "structure": {"cell": {"a": 5.262, "c": 10.485}, "sites": [["Zn", "2a", 0, 0, 0], ["Zn", "4d", 0, 0.5, 0.25], ["Be", "2b", 0, 0, 0.5], ["S", "8i", 0.2329, 0.2329, 0.382]], "relaxed_in": "r²SCAN", "starting_structure": "a calculated one from the Alexandria database"}, "values": {"barrier_eV": 1.11, "path_crosses_the_crystal": "in all three directions", "hops_calculated_in_DFT": [{"between": "Zn1 and Zn2", "length_Å": 3.71, "direction": "along ⟨201⟩", "saddle_above_the_lowest_form_eV": 1.11}, {"between": "Zn2 and Zn2", "length_Å": 3.72, "direction": "along ⟨110⟩", "saddle_above_the_lowest_form_eV": 1.26}], "energy_above_the_lowest_form_eV": {"Zn1": 0.0, "Zn2": 0.1}, "neighbours_of_the_moving_ion": {"at_the_limiting_saddle": "3 S at 2.21 to 2.53 Å, 2 more S at 2.67 to 2.81 Å and 1 Be at 2.86 Å", "nearest_other_atom_there": "Zn at 2.95 Å", "nearest_S_there_had_they_not_moved": "1.99 to 2.62 Å", "nearest_S_when_it_is_on_its_lattice_site": "4 at 2.32 Å"}, "size_correction_in_the_barrier_eV": -0.02, "by_the_learned_potential_alone": {"barrier_eV": 1.11, "energies_along_the_limiting_hop_without_size_correction_eV": [0.0, 0.23, 0.66, 1.01, 1.13, 1.0, 0.66, 0.27, 0.05], "limiting_hop_bows_by_Å": 0.6}}, "ground_state": {"method": "r²SCAN", "program": "dft", "energy_above_hull_meV_per_atom": 12, "magnetic_order": "none"}, "notes_on_the_results": {"notes": ["As the potential relaxes it, without DFT, the vacancy is lowest at Zn1. It is 0.07 eV higher at Zn2.", "For the vacancy, DFT's energy is that of a structure which the potential relaxed and DFT didn't, since DFT's forces on it were already small.", "On the potential's vacancy and saddle, r²SCAN found forces of 0.07 eV/Å (rms). Relaxing the saddle in r²SCAN moved atoms by up to 0.10 Å. That took 1 step for the saddle.", "Of 5 candidate hops, the potential has a finished band for 2. Those with no finished band include one from Zn1 to Zn1, of 5.26 Å along a, whose roughly relaxed middle lies at 2.07 eV.", "In the supercell the potential has 1.13 eV for the saddle that limits its own easiest path, and on the same structures, with no atom moved, a second potential, PET-OMat, has 1.06 eV."]}, "run_times": {"this_property": ["The learned potential PET-MAD, relaxations and nudged elastic bands for a vacancy's hops, then single points of the smaller cell in PET-OMat (63 atoms, at least 2 paths, minima and saddles relaxed again with 319 atoms): 2.8 min on 16 vCPUs (AMD EPYC).", "The learned potential PET-MAD, finite-difference Hessian to precondition DFT's steps, 4 runs (63 atoms): 34 to 38 s each on 4 vCPUs (Intel Xeon), summing to 2.5 min.", "r²SCAN single point, 7 runs (63 atoms, 1 k-point, charged cell): 12 to 19 s each on 4 vCPUs (AMD EPYC), summing to 1.9 min.", "Together these used 63 vCPU-minutes."]}}